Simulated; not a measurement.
{"formula": "TiSn2O4", "space_group": "P4_2/mbc", "property": "large polarons", "method": {"name": "r²SCAN, by Fröhlich's model and Feynman's solution of it, from the band masses, the Born charges and the vibrations at Γ", "program": "dft", "known_error": "In our tests on six simple semiconductors and halides, the electrons' coupling lay within 20% of the value that follows from measurements in five (listed by Devreese, arXiv:cond-mat/0004497) and was half of it in CuCl (whose measured phonon we took from memory), and holes, edges of d or f bands and compounds of Pb, Bi or Po weren't tested."}, "notes": ["Spin–orbit coupling is left out. Where an edge is made of the levels of Sn, other than s levels, it can change that carrier's mass severalfold, and the other values change with the mass.", "Masses are in electron masses, at the polar phonons' energy from each band edge, and α is the Fröhlich coupling. The model leaves out short-range forces, which can trap a carrier whatever its α.", "Here k is in the reciprocal vectors of the cell that is given.", "The remaining notes are on the crystal's structure and ground state.", "The gap in r²SCAN is typically 20 to 30% too narrow, by our tests."], "caution": "Some of these results are doubtful; see the notes after them.", "structure": {"cell": {"a": 8.533, "c": 5.923}, "sites": [["Ti", "4d", 0, 0.5, 0.25], ["Sn", "8h", 0.148, 0.1633, 0], ["O", "8g", 0.3366, 0.8366, 0.25], ["O", "8h", 0.0979, 0.6192, 0]], "relaxed_in": "r²SCAN", "starting_structure": "a calculated one from the Materials Project"}, "values": {"electron_frohlich_coupling": 3.0, "electron_polaron_binding_meV": 155, "electron_polaron_mass_m_e": 3.6, "hole_frohlich_coupling": 2.41, "hole_polaron_binding_meV": 124, "hole_polaron_mass_m_e": 1.9, "mean_longitudinal_polar_phonon_meV": 50}, "ground_state": {"method": "r²SCAN", "program": "dft", "energy_above_hull_meV_per_atom": 22, "magnetic_order": "none"}, "notes_on_the_results": {"notes": ["ε∞ is 6.49 and ε₀ is 101, and 1/ε∞ − 1/ε₀, as a mean over directions, is 0.137. The longitudinal polar modes that screen most lie between 14 and 80 meV. One mean stands for them only roughly.", "Electrons, at Γ: the conductivity mass is 1.8, and α uses ⟨√m⟩² = 1.6. Summed over the polar modes, α is 3.00, and with a mean phonon of 50 meV the length √(ħ/2mω) is 6.9 Å. The polaron is bound by 155 meV, and its mass is 3.6.", "Holes, at a point near k = (0.3, 0, 0): the conductivity mass is 1.1, and α uses ⟨√m⟩² = 1.0. Summed over the polar modes, α is 2.41, and with a mean phonon of 50 meV the length √(ħ/2mω) is 8.6 Å. The polaron is bound by 124 meV, and its mass is 1.9. By direction and band, the masses run from about 0.56 to 2.1 or more, so one mass stands for them only roughly.", "Each band within 0.12 eV of an edge is calculated out to 0.4 Å⁻¹ from it, and interpolated smoothly between the calculated directions. The conductivity mass is from the carriers' mean squared speed in those bands, by Boltzmann's weights. Their kT is set to two fifths of the phonons' energy, so that a parabolic band's current would be carried at that energy.", "For the coupling and the range of masses, a band is taken as a parabola in each direction, which understates α and the polaron's mass where it flattens further out. Where it doesn't reach the phonons' energy, the parabola is fitted where it comes nearest to that, and is rough. In the coupling, a split-off band counts by its Boltzmann factor at 300 K, or is left out if it's over 0.04 eV away and flat in some direction. A polaron's mass is the conductivity mass times the factor that Feynman's whole solution gives for the ellipsoid that best fits its band.", "With so narrow a calculated gap, ε∞ and a light band's mass can be far off, and the polarons' values with them."]}, "run_times": {"this_property": ["r²SCAN DFPT Γ-point phonons, permittivity and Born charges with their ground state (28 atoms, 54 k-points, 360-point k-mesh for the field's response in a reduced basis): 17 min on 16 vCPUs (AMD EPYC).", "r²SCAN single point with band energies, 2 runs (28 atoms, 24 k-points): 9 s (bands at 49 k-points) and 34 s (bands at 98 k-points) on 16 vCPUs.", "Together these used 4.8 vCPU-hours."]}}